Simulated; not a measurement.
{"series": "Ions by the loss of Br from MHBr2, in the gas", "what_changes": "the central atom, M", "about": "These values are gathered from the members' own records, and the series may have further members that aren't given here. A pair of members is compared in the methods that have both. The methods disagree on it if two put it in opposite orders, each by more than any stated margin, and it's otherwise too close to tell if one is within that margin. Signs are counted likewise. A percentage is null where the mean size is within the margin. Agreement between methods doesn't show that they're right.", "quantities": [{"quantity": "the threshold at 0 K of dissociative attachment, with the electron on what is lost, in eV", "methods_and_checks": ["A threshold is the least energy that an electron has to bring for the parts at rest, with no barrier or resonance calculated, and a negative one means that the step gives out energy. Single points in PySCF, in a triple-zeta basis with diffuse functions (quadruple zeta for CCSD(T)), on ωB97X-D3(BJ) structures, with a shared spin–orbit shift and, unless the value is vertical, zero-point energy. A member may never have been made. Each ion has the lowest form that any start reached. Other isomers weren't searched for, and may lie lower. Thresholds of attachment aren't checked against measurements."], "members": [{"member": "e⁻ + BHBr2 → BHBr + Br⁻", "ωB97M-V": 1.17, "PBE0-D3(BJ)": 1.11, "r²SCAN-D4": 1.0, "B2GP-PLYP-D3(BJ)": 1.11, "CCSD(T)": 1.09}, {"member": "e⁻ + AlHBr2 → AlHBr + Br⁻", "ωB97M-V": 1.07, "PBE0-D3(BJ)": 0.95, "r²SCAN-D4": 0.93, "B2GP-PLYP-D3(BJ)": 1.04, "CCSD(T)": 1.05}, {"member": "e⁻ + GaHBr2 → GaHBr + Br⁻", "ωB97M-V": 0.41, "PBE0-D3(BJ)": 0.43, "r²SCAN-D4": 0.38, "B2GP-PLYP-D3(BJ)": 0.49, "CCSD(T)": 0.48}, {"member": "e⁻ + InHBr2 → InHBr + Br⁻", "ωB97M-V": 0.13, "PBE0-D3(BJ)": 0.1, "r²SCAN-D4": 0.04, "B2GP-PLYP-D3(BJ)": 0.15, "CCSD(T)": 0.13}, {"member": "e⁻ + CHBr2 → CHBr + Br⁻", "note": "The methods disagree on the spin of CHBr: the triplet is lower in PBE0-D3(BJ), by up to 0.05 eV. The relaxed CHBr is taken as the singlet in every method. In the reference determinant of CCSD(T), CHBr is a mixture of spins (⟨S²⟩ is 0.43, against 0.00 for a pure singlet), which makes CCSD(T) less sure.", "ωB97M-V": -0.33, "PBE0-D3(BJ)": 0.02, "r²SCAN-D4": -0.17, "B2GP-PLYP-D3(BJ)": -0.19, "CCSD(T)": -0.32}, {"member": "e⁻ + SiHBr2 → SiHBr + Br⁻", "ωB97M-V": -0.76, "PBE0-D3(BJ)": -0.42, "r²SCAN-D4": -0.33, "B2GP-PLYP-D3(BJ)": -0.55, "CCSD(T)": -0.7}, {"member": "e⁻ + GeHBr2 → GeHBr + Br⁻", "ωB97M-V": -1.33, "PBE0-D3(BJ)": -1.1, "r²SCAN-D4": -1.05, "B2GP-PLYP-D3(BJ)": -1.19, "CCSD(T)": -1.31}, {"member": "e⁻ + SnHBr2 → SnHBr + Br⁻", "ωB97M-V": -1.36, "PBE0-D3(BJ)": -1.22, "r²SCAN-D4": -1.17, "B2GP-PLYP-D3(BJ)": -1.33, "CCSD(T)": -1.4}, {"member": "e⁻ + NHBr2 → NHBr + Br⁻", "ωB97M-V": -1.65, "PBE0-D3(BJ)": -1.67, "r²SCAN-D4": -1.79, "B2GP-PLYP-D3(BJ)": -1.64, "CCSD(T)": -1.64}, {"member": "e⁻ + PHBr2 → PHBr + Br⁻", "ωB97M-V": -0.59, "PBE0-D3(BJ)": -0.58, "r²SCAN-D4": -0.66, "B2GP-PLYP-D3(BJ)": -0.62, "CCSD(T)": -0.65}, {"member": "e⁻ + AsHBr2 → AsHBr + Br⁻", "ωB97M-V": -0.74, "PBE0-D3(BJ)": -0.64, "r²SCAN-D4": -0.7, "B2GP-PLYP-D3(BJ)": -0.68, "CCSD(T)": -0.74}, {"member": "e⁻ + SbHBr2 → SbHBr + Br⁻", "ωB97M-V": -0.61, "PBE0-D3(BJ)": -0.51, "r²SCAN-D4": -0.57, "B2GP-PLYP-D3(BJ)": -0.52, "CCSD(T)": -0.58}], "agreement": {"margin": 0.05, "all methods": {"on_each_member's_sign": {"agree": 10, "disagree": 0, "too_close_to_tell": 2}, "on_each_pair's_order": {"agree": 59, "disagree": 2, "too_close_to_tell": 5}}, "PBE0-D3(BJ) against ωB97M-V": {"on_each_member's_sign": {"agree": 11, "disagree": 0, "too_close_to_tell": 1}, "on_each_pair's_order": {"agree": 61, "disagree": 2, "too_close_to_tell": 3}, "mean_difference": 0.0883, "mean_absolute_difference_as_percent_of_the_mean_size": 15.0, "mean_absolute_difference_in_changes_between_members_as_percent_of_their_mean_size": 16.6}, "r²SCAN-D4 against ωB97M-V": {"on_each_member's_sign": {"agree": 11, "disagree": 0, "too_close_to_tell": 1}, "on_each_pair's_order": {"agree": 60, "disagree": 2, "too_close_to_tell": 4}, "mean_difference": 0.0417, "mean_absolute_difference_as_percent_of_the_mean_size": 17.5, "mean_absolute_difference_in_changes_between_members_as_percent_of_their_mean_size": 20.3}, "B2GP-PLYP-D3(BJ) against ωB97M-V": {"on_each_member's_sign": {"agree": 12, "disagree": 0}, "on_each_pair's_order": {"agree": 61, "disagree": 1, "too_close_to_tell": 4}, "mean_difference": 0.055, "mean_absolute_difference_as_percent_of_the_mean_size": 8.9, "mean_absolute_difference_in_changes_between_members_as_percent_of_their_mean_size": 8.9}, "CCSD(T) against ωB97M-V": {"on_each_member's_sign": {"agree": 12, "disagree": 0}, "on_each_pair's_order": {"agree": 61, "disagree": 0, "too_close_to_tell": 5}, "mean_difference": 0.0, "mean_absolute_difference_as_percent_of_the_mean_size": 3.9, "mean_absolute_difference_in_changes_between_members_as_percent_of_their_mean_size": 4.9}}}, {"quantity": "the threshold at 0 K of dissociative ionisation, in eV", "methods_and_checks": ["A threshold is the least energy that an electron has to bring for the parts at rest, with no barrier or resonance calculated, and a negative one means that the step gives out energy. Single points in PySCF, in a triple-zeta basis with diffuse functions (quadruple zeta for CCSD(T)), on ωB97X-D3(BJ) structures, with a shared spin–orbit shift and, unless the value is vertical, zero-point energy. A member may never have been made. Each ion has the lowest form that any start reached. Other isomers weren't searched for, and may lie lower. The check that follows covers only the members that are marked as within it. On 16 measured thresholds of dissociative ionisation (of halomethanes, three hydrides and three carbonyls), ωB97M-V is off by a mean of 0.25 eV (2.1%), which passes the limit of 3% that was set beforehand, as do its trends."], "members": [{"member": "e⁻ + BHBr2 → BHBr⁺ + Br + 2 e⁻", "ωB97M-V": 11.75, "PBE0-D3(BJ)": 11.97, "r²SCAN-D4": 11.98, "B2GP-PLYP-D3(BJ)": 11.76, "CCSD(T)": 11.79}, {"member": "e⁻ + AlHBr2 → AlHBr⁺ + Br + 2 e⁻", "ωB97M-V": 11.52, "PBE0-D3(BJ)": 11.64, "r²SCAN-D4": 11.72, "B2GP-PLYP-D3(BJ)": 11.56, "CCSD(T)": 11.61}, {"member": "e⁻ + GaHBr2 → GaHBr⁺ + Br + 2 e⁻", "ωB97M-V": 11.01, "PBE0-D3(BJ)": 11.12, "r²SCAN-D4": 11.24, "B2GP-PLYP-D3(BJ)": 11.08, "CCSD(T)": 11.12}, {"member": "e⁻ + InHBr2 → InHBr⁺ + Br + 2 e⁻", "ωB97M-V": 10.59, "PBE0-D3(BJ)": 10.64, "r²SCAN-D4": 10.74, "B2GP-PLYP-D3(BJ)": 10.62, "CCSD(T)": 10.65}, {"member": "e⁻ + CHBr2 → CHBr⁺ + Br + 2 e⁻", "ωB97M-V": 11.9, "PBE0-D3(BJ)": 12.11, "r²SCAN-D4": 12.09, "B2GP-PLYP-D3(BJ)": 11.88, "CCSD(T)": 11.88}, {"member": "e⁻ + SiHBr2 → SiHBr⁺ + Br + 2 e⁻", "ωB97M-V": 11.48, "PBE0-D3(BJ)": 11.71, "r²SCAN-D4": 11.76, "B2GP-PLYP-D3(BJ)": 11.56, "CCSD(T)": 11.59}, {"member": "e⁻ + GeHBr2 → GeHBr⁺ + Br + 2 e⁻", "ωB97M-V": 11.1, "PBE0-D3(BJ)": 11.26, "r²SCAN-D4": 11.34, "B2GP-PLYP-D3(BJ)": 11.17, "CCSD(T)": 11.2}, {"member": "e⁻ + SnHBr2 → SnHBr⁺ + Br + 2 e⁻", "ωB97M-V": 10.8, "PBE0-D3(BJ)": 10.89, "r²SCAN-D4": 10.96, "B2GP-PLYP-D3(BJ)": 10.82, "CCSD(T)": 10.85}, {"member": "e⁻ + NHBr2 → NHBr⁺ + Br + 2 e⁻", "note": "The singlet of NHBr⁺ lies too close to its triplet to be sure of its spin.", "ωB97M-V": 11.74, "PBE0-D3(BJ)": 11.7, "r²SCAN-D4": 11.62, "B2GP-PLYP-D3(BJ)": 11.73, "CCSD(T)": 11.83}, {"member": "e⁻ + PHBr2 → PHBr⁺ + Br + 2 e⁻", "ωB97M-V": 11.48, "PBE0-D3(BJ)": 11.72, "r²SCAN-D4": 11.76, "B2GP-PLYP-D3(BJ)": 11.52, "CCSD(T)": 11.5}, {"member": "e⁻ + AsHBr2 → AsHBr⁺ + Br + 2 e⁻", "ωB97M-V": 11.23, "PBE0-D3(BJ)": 11.43, "r²SCAN-D4": 11.49, "B2GP-PLYP-D3(BJ)": 11.27, "CCSD(T)": 11.24}, {"member": "e⁻ + SbHBr2 → SbHBr⁺ + Br + 2 e⁻", "ωB97M-V": 10.97, "PBE0-D3(BJ)": 11.11, "r²SCAN-D4": 11.17, "B2GP-PLYP-D3(BJ)": 10.99, "CCSD(T)": 10.96}], "agreement": {"margin": 0.05, "all methods": {"on_each_member's_sign": {"agree": 12, "disagree": 0}, "on_each_pair's_order": {"agree": 56, "disagree": 4, "too_close_to_tell": 6}}, "PBE0-D3(BJ) against ωB97M-V": {"on_each_member's_sign": {"agree": 12, "disagree": 0}, "on_each_pair's_order": {"agree": 59, "disagree": 0, "too_close_to_tell": 7}, "mean_difference": 0.144, "mean_absolute_difference_as_percent_of_the_mean_size": 1.3, "mean_absolute_difference_in_changes_between_members_as_percent_of_their_mean_size": 19.7}, "r²SCAN-D4 against ωB97M-V": {"on_each_member's_sign": {"agree": 12, "disagree": 0}, "on_each_pair's_order": {"agree": 58, "disagree": 3, "too_close_to_tell": 5}, "mean_difference": 0.192, "mean_absolute_difference_as_percent_of_the_mean_size": 1.9, "mean_absolute_difference_in_changes_between_members_as_percent_of_their_mean_size": 20.6}, "B2GP-PLYP-D3(BJ) against ωB97M-V": {"on_each_member's_sign": {"agree": 12, "disagree": 0}, "on_each_pair's_order": {"agree": 61, "disagree": 0, "too_close_to_tell": 5}, "mean_difference": 0.0325, "mean_absolute_difference_as_percent_of_the_mean_size": 0.3, "mean_absolute_difference_in_changes_between_members_as_percent_of_their_mean_size": 7.5}, "CCSD(T) against ωB97M-V": {"on_each_member's_sign": {"agree": 12, "disagree": 0}, "on_each_pair's_order": {"agree": 59, "disagree": 0, "too_close_to_tell": 7}, "mean_difference": 0.0542, "mean_absolute_difference_as_percent_of_the_mean_size": 0.5, "mean_absolute_difference_in_changes_between_members_as_percent_of_their_mean_size": 11.3}}}, {"quantity": "the threshold at 0 K of dissociative attachment, with the electron on what remains, in eV", "methods_and_checks": ["A threshold is the least energy that an electron has to bring for the parts at rest, with no barrier or resonance calculated, and a negative one means that the step gives out energy. Single points in PySCF, in a triple-zeta basis with diffuse functions (quadruple zeta for CCSD(T)), on ωB97X-D3(BJ) structures, with a shared spin–orbit shift and, unless the value is vertical, zero-point energy. A member may never have been made. Each ion has the lowest form that any start reached. Other isomers weren't searched for, and may lie lower. Thresholds of attachment aren't checked against measurements."], "members": [{"member": "e⁻ + BHBr2 → BHBr⁻ + Br", "ωB97M-V": 3.45, "PBE0-D3(BJ)": 3.65, "r²SCAN-D4": 3.67, "B2GP-PLYP-D3(BJ)": 3.58, "CCSD(T)": 3.4}, {"member": "e⁻ + AlHBr2 → AlHBr⁻ + Br", "ωB97M-V": 2.54, "PBE0-D3(BJ)": 2.61, "r²SCAN-D4": 2.76, "B2GP-PLYP-D3(BJ)": 2.68, "CCSD(T)": 2.57}, {"member": "e⁻ + GaHBr2 → GaHBr⁻ + Br", "ωB97M-V": 1.55, "PBE0-D3(BJ)": 1.72, "r²SCAN-D4": 1.78, "B2GP-PLYP-D3(BJ)": 1.74, "CCSD(T)": 1.64}, {"member": "e⁻ + InHBr2 → InHBr⁻ + Br", "ωB97M-V": 1.11, "PBE0-D3(BJ)": 1.2, "r²SCAN-D4": 1.24, "B2GP-PLYP-D3(BJ)": 1.16, "CCSD(T)": 1.1}, {"member": "e⁻ + CHBr2 → CHBr⁻ + Br", "ωB97M-V": 1.48, "PBE0-D3(BJ)": 1.69, "r²SCAN-D4": 1.63, "B2GP-PLYP-D3(BJ)": 1.56, "CCSD(T)": 1.47}, {"member": "e⁻ + SiHBr2 → SiHBr⁻ + Br", "ωB97M-V": 1.27, "PBE0-D3(BJ)": 1.43, "r²SCAN-D4": 1.5, "B2GP-PLYP-D3(BJ)": 1.42, "CCSD(T)": 1.27}, {"member": "e⁻ + GeHBr2 → GeHBr⁻ + Br", "ωB97M-V": 0.54, "PBE0-D3(BJ)": 0.72, "r²SCAN-D4": 0.75, "B2GP-PLYP-D3(BJ)": 0.69, "CCSD(T)": 0.55}, {"member": "e⁻ + SnHBr2 → SnHBr⁻ + Br", "ωB97M-V": 0.39, "PBE0-D3(BJ)": 0.53, "r²SCAN-D4": 0.57, "B2GP-PLYP-D3(BJ)": 0.47, "CCSD(T)": 0.37}, {"member": "e⁻ + NHBr2 → NHBr⁻ (as loosely held pieces) + Br", "note": "NHBr⁻ has 1 stretched or broken N–Br bond (3.49 Å). Without the long bond, its pieces are NH (Hirshfeld charge -0.15) and Br (Hirshfeld charge -0.85). So this value isn't comparable with an intact ion's.", "ωB97M-V": -0.02, "PBE0-D3(BJ)": 0.08, "r²SCAN-D4": 0.03, "B2GP-PLYP-D3(BJ)": -0.05, "CCSD(T)": -0.01}, {"member": "e⁻ + PHBr2 → PHBr⁻ + Br", "ωB97M-V": 1.06, "PBE0-D3(BJ)": 1.23, "r²SCAN-D4": 1.25, "B2GP-PLYP-D3(BJ)": 1.13, "CCSD(T)": 1.02}, {"member": "e⁻ + AsHBr2 → AsHBr⁻ + Br", "ωB97M-V": 0.89, "PBE0-D3(BJ)": 1.1, "r²SCAN-D4": 1.12, "B2GP-PLYP-D3(BJ)": 1.02, "CCSD(T)": 0.88}, {"member": "e⁻ + SbHBr2 → SbHBr⁻ + Br", "ωB97M-V": 0.92, "PBE0-D3(BJ)": 1.11, "r²SCAN-D4": 1.16, "B2GP-PLYP-D3(BJ)": 1.08, "CCSD(T)": 0.96}], "agreement": {"margin": 0.05, "all methods": {"on_each_member's_sign": {"agree": 11, "disagree": 0, "too_close_to_tell": 1}, "on_each_pair's_order": {"agree": 62, "disagree": 0, "too_close_to_tell": 4}}, "PBE0-D3(BJ) against ωB97M-V": {"on_each_member's_sign": {"agree": 11, "disagree": 0, "too_close_to_tell": 1}, "on_each_pair's_order": {"agree": 63, "disagree": 0, "too_close_to_tell": 3}, "mean_difference": 0.157, "mean_absolute_difference_as_percent_of_the_mean_size": 12.4, "mean_absolute_difference_in_changes_between_members_as_percent_of_their_mean_size": 5.3}, "r²SCAN-D4 against ωB97M-V": {"on_each_member's_sign": {"agree": 11, "disagree": 0, "too_close_to_tell": 1}, "on_each_pair's_order": {"agree": 64, "disagree": 0, "too_close_to_tell": 2}, "mean_difference": 0.19, "mean_absolute_difference_as_percent_of_the_mean_size": 15.0, "mean_absolute_difference_in_changes_between_members_as_percent_of_their_mean_size": 5.7}, "B2GP-PLYP-D3(BJ) against ωB97M-V": {"on_each_member's_sign": {"agree": 11, "disagree": 0, "too_close_to_tell": 1}, "on_each_pair's_order": {"agree": 63, "disagree": 0, "too_close_to_tell": 3}, "mean_difference": 0.108, "mean_absolute_difference_as_percent_of_the_mean_size": 8.9, "mean_absolute_difference_in_changes_between_members_as_percent_of_their_mean_size": 6.6}, "CCSD(T) against ωB97M-V": {"on_each_member's_sign": {"agree": 11, "disagree": 0, "too_close_to_tell": 1}, "on_each_pair's_order": {"agree": 64, "disagree": 0, "too_close_to_tell": 2}, "mean_difference": 0.00333, "mean_absolute_difference_as_percent_of_the_mean_size": 2.1, "mean_absolute_difference_in_changes_between_members_as_percent_of_their_mean_size": 4.1}}}]}